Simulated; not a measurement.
{"formula": "La2Sn0.2Zr1.8O7", "space_group": "Fd-3m", "property": "random alloy", "of": {"alloy": "La2(Sn1-xZrx)2O7", "x": 0.9}, "method": {"name": "r²SCAN on a special quasirandom cell of 110 atoms, at 0 K and without the entropy of mixing; the gap is HSE06's without spin–orbit coupling, self-consistent on one k-point, plus what a dense mesh adds in the end members, and with degenerate band edges averaged", "program": "The DFT code, and icet 4.0 for the arrangement", "known_error": "In our tests on crystals other than halides to which it gave 4 to 6 eV, HSE06 missed 14 measured band gaps by 0.4 eV on average, nearly always too narrow, and 28 edges of absorption by as much, either way."}, "notes": ["In our tests two codes' mixing energies differed by up to 1.3 meV per atom, which here would be 0.08 eV in the interaction parameter.", "The cell holds only 2 Sn atoms, so it is a rough stand-in for a random alloy, above all for the bowing.", "The distances are means over each shared site's 6 nearest atoms."], "caution": "Some of these results are doubtful; see the notes after them.", "structure": {"origin_choice": 2, "cell": {"a": 10.806}, "sites": [["La", "16c", 0, 0, 0], [{"Sn": 0.1, "Zr": 0.9}, "16d", 0.5, 0.5, 0.5], ["O", "8a", 0.125, 0.125, 0.125], ["O", "48f", 0.4187, 0.125, 0.125]], "relaxed_in": "r²SCAN", "starting_structure": "one between the relaxed La2Sn2O7 and La2Zr2O7, both begun in the structure of La2Sn2O7, which is a calculated one from the Materials Project"}, "values": {"band_gap_eV": 5.67, "band_gap_with_spin_orbit_eV": 5.67, "gap_type": null, "valence_top_at": "X", "conduction_bottom_at": "Γ", "least_direct_gap_eV": 5.69, "end_members_gaps_in_this_structure_eV": {"La2Sn2O7": 4.4, "La2Zr2O7": 5.6}, "mixing_energy_meV_per_atom": 0.5, "interaction_parameter_eV_per_shared_site": 0.029, "formation_energy_eV_per_atom": -3.701, "density_g_per_cm3": 6.08, "volume_Å3_per_atom": 14.34, "volume_above_vegards_law_percent": 0.0, "mean_nearest_neighbour_distances_Å": {"Sn–O": 2.08, "Zr–O": 2.11}}, "ground_state": {"method": "r²SCAN", "program": "dft", "energy_above_hull_meV_per_atom": 0}, "notes_on_the_results": {"notes": ["The gap lies 0.2 eV above the line between the end members', and may be too wide by about as much, since so small a cell lacks the larger clusters that would narrow it. The bowing is in the same doubt.", "The direct and indirect gaps are too close to tell which is the smaller.", "The bowing is of the gap from X to Γ, which is 4.73 eV in La2Sn2O7 and 5.60 in La2Zr2O7.", "The structure is the supercell's average, in La2Sn2O7's symmetry, and the atoms lie up to 0.04 Å from its sites. A learned potential took the relaxation's first steps, and DFT finished it.", "The formation energy is relative to double hcp La, ω-Zr (lower in r²SCAN than its usual form), grey Sn and O₂ molecules."]}, "run_times": {"this_property": ["r²SCAN single point, 3 runs (22 atoms): from 4 s (3×3×3 k-mesh) to 11 s (5×5×5 k-mesh) on 4 vCPUs, summing to 21 s.", "r²SCAN relaxation (22 atoms, 3×3×3 k-mesh, 5 steps): 12 s on 4 vCPUs (Intel Xeon Platinum 8488C).", "r²SCAN single point with band energies, 2 runs (22 atoms, 3×3×3 k-mesh): 5 s (bands at 2 k-points) and 10 s (bands at 20 k-points) on 4 vCPUs (AMD EPYC).", "r²SCAN+SOC single point with band energies (22 atoms, 3×3×3 k-mesh, bands at 5 k-points): 9 s on 16 vCPUs (AMD EPYC).", "The learned potential PET-MAD, first guess at the structure, which DFT may not use (22 atoms): 13 s on 4 vCPUs (AMD EPYC).", "r²SCAN single point, 5 runs (22 atoms): from 14 s (5×5×5 k-mesh) to 28 s (40 k-points) on 4 vCPUs, summing to 1.7 min.", "r²SCAN relaxation, 2 runs (22 atoms, 5 steps): 12 s (16 k-points) and 17 s (3×3×3 k-mesh) on 4 vCPUs (Intel Xeon).", "r²SCAN relaxation (110 atoms, 2×2×2 k-mesh, 6 steps): 48 s on 16 vCPUs (AMD EPYC).", "r²SCAN single point with band energies, 4 runs (22 atoms): from 9 s (3×3×3 k-mesh, bands at 5 k-points) to 19 s (3×3×3 k-mesh, bands at 20 k-points) on 4 vCPUs (Intel Xeon), summing to 52 s.", "r²SCAN single point with band energies (110 atoms, 1 k-point, bands at 4 k-points): 28 s on 16 vCPUs (Intel Xeon).", "The learned potential PET-MAD, relaxations of the shaken end members, with the choice of their supercell (110 atoms): 49 s on 4 vCPUs (AMD EPYC).", "HSE06 single point with band energies, 4 runs (22 atoms, bands at 2 k-points): from 12 s (16 k-points) to 47 s (5 k-points) on 16 vCPUs (Intel Xeon), summing to 2.0 min.", "icet and the learned potential PET-MAD, search for a special quasirandom structure, and its relaxation to start DFT from (110 atoms): 41 s on 4 vCPUs (AMD EPYC).", "r²SCAN+SOC single point with band energies, 2 runs (22 atoms, 5 k-points, bands at 2 k-points): 33 to 34 s each on 4 vCPUs (Intel Xeon).", "HSE06 single point with unfolded bands (110 atoms, 1 k-point, bands at 2 k-points): 21 min on 16 vCPUs (Intel Xeon).", "Together these used 7.0 vCPU-hours.", "Of these, the runs added for a random alloy's supercell (methods run: r²SCAN, a learned potential, HSE06, r²SCAN+SOC) used 7.0 vCPU-hours.", "A calculation may also rest on runs that weren't added for it.", "Its runs, timed or not, include those on its pure end members."]}}